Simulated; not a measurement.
{"formula": "Zn2AlO2N", "space_group": "Cmc2_1", "property": "vacancy", "of": {"defect": "O vacancy", "charge": 0}, "method": {"name": "r²SCAN supercell, relaxed in a fixed cell", "program": "dft", "known_error": "In 25 pure metals the vacancy's energy was 0.3 eV from the measured one on average and up to 1.1 eV off, and O's in twelve oxides 0.8 eV and up to 1.9; no alloy or metallic compound was checked, and of magnetic compounds only two oxides, whose O vacancies were 0.3 and 0.9 eV too high."}, "notes": ["It is in a supercell of 96 atoms that repeats every 11.0 Å.", "In the compound the chemical potential of O is at most its element's, and wherever it is lower, the vacancy costs less by as much.", "Only the neutral defect was calculated, though in a crystal with a gap a charged one may cost less.", "The remaining notes are on the crystal's structure and ground state.", "The gap of an oxide of Zn, Cd, In or tetravalent Sn in r²SCAN is often half the real one."], "values": {"formation_energy_with_its_atom_put_in_its_element_eV": 5.2, "the_same_with_no_atom_moved_eV": 5.53, "element_as": "O₂ molecules", "change_of_net_moment_muB": 0.0}, "structure": {"cell": {"a": 9.463, "b": 5.531, "c": 5.169}, "sites": [["Zn", "8b", 0.1594, 0.1751, 0], ["Al", "4a", 0, 0.3406, 0.4963], ["O", "8b", 0.1551, 0.1761, 0.6045], ["N", "4a", 0, 0.3548, 0.1405]], "relaxed_in": "r²SCAN", "starting_structure": "a calculated one from the Alexandria database"}, "ground_state": {"method": "r²SCAN", "program": "dft", "energy_above_hull_meV_per_atom": 10, "magnetic_order": "none"}, "notes_on_the_results": {"notes": ["Relaxing moves the nearest atoms: 1 Al by 0.07 Å outwards; 3 Zn by 0.23 Å inwards on average. The only distance that shortens by 0.4 Å or more, to under 3.6 Å, is Zn–Zn, from 3.25 to 2.82 Å.", "The crystal's gap in r²SCAN is 2.30 eV, and the vacancy leaves 2.0 electrons in it, about 0.5 eV above the valence band.", "A learned potential (PET-OMat) gave DFT its first guess, and found no other low minimum by pushing the atoms around this vacancy."]}, "run_times": {"this_property": ["The learned potential PET-OMat, relaxations of a supercell with a vacancy (95 atoms, 1 defect position): 47 s on 16 vCPUs (Intel Xeon).", "r²SCAN relaxation in a fixed cell, 2 runs (9 k-points): 32 s (95 atoms, 4 steps) and 44 s (96 atoms, 5 steps) on 16 vCPUs (AMD EPYC).", "r²SCAN single point, 4 runs (95 atoms): from 22 s (9 k-points) to 46 s (16 k-points) on 16 vCPUs (AMD EPYC), summing to 2.5 min.", "r²SCAN single point, 2 runs (12 atoms): 11 s (72 k-points) and 12 s (128 k-points) on 4 vCPUs (AMD EPYC).", "Together these used 74 vCPU-minutes.", "Its runs, timed or not, include those on the perfect crystal, but not any shared ones behind its element's energy."]}}